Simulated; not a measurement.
{"step": "SiClN(C(CH3)(NCH3))(CH3)* → Me-amd* + SiCl*", "abbreviations": {"Me-amd": "N,N'-dimethylacetamidinate, C4H9N2"}, "face": "CsCl-type RuSi(110)", "about": "Part of a network of reactions for the thermal atomic layer deposition of RuSi on itself. The slab was cut from the crystal at rev-vdW-DF2's lattice (a = 2.931 Å), and is 6.3 Å thick, with its lowest 50% of atoms held and Ru and Si outermost. In rev-vdW-DF2 it had the lowest surface energy of 8 endings of 5 low-index faces that aren't polar, each in its smallest cell, at chemical potentials midway between those of the film's equilibria with its two neighbouring solids. In rev-vdW-DF2's tests of this slab with Cl, CO and an adatom, a finer k-mesh than the energies' moved an energy of adsorption by up to 0.03 eV (1.5%), a wider cell (where the site was the same) by 0.02 eV (1.1%), and more held layers by 0.04 eV (2.2%), where the percentages are of those energies' mean size. The film is taken to be this form of the crystal, though it may grow in another, or be amorphous.", "method": "Plane-wave PAW DFT in our DFT code. rev-vdW-DF2 made the structures and vibrations, from starts that learned potentials proposed, and r²SCAN+rVV10, optB88-vdW and RPBE are single points on those structures. optB88-vdW is close kin to rev-vdW-DF2, so their agreement shows little, and RPBE has no dispersion, so it binds large fragments too weakly. A star marks what is adsorbed. Each fragment is alone in its cell on a clean face, where a film that grows is crowded and rough. Energies are electronic, with no zero-point energy unless they say so. The slab is Ru32Si32, with its lowest 32 atoms held, in a cell of 0.97 nm² by 25 Å, with a dipole correction. Its k-mesh is 2×2 shifted for structures and 3×3 for energies, which are extrapolated from a Gaussian smearing of 0.2 eV. Each energy had a search for lower electronic states. rev-vdW-DF2's also tested for a magnet, and the other methods have spin only where it found one. Wavenumbers are with the slab held still, so by the reduced mass the stretch of a bond to one of its atoms is too low, by up to about half where that atom is much the lighter. Reactants and products are each at their lowest found, and apart, from runs that aren't among those timed here. Atoms count as bonded within 1.22 times the sum of their covalent radii plus 0.1 Å, and hollows of different stacking aren't told apart.", "search": "The learned potential PET-MAD began 18 scans and 40 guesses with the bonds half made, and refined the lowest, which it also tried at 24 other places. Another learned potential climbed from 32 copies of the lowest tops. DFT tried 1 of the lowest paths, and a lower one may exist. Moves between sites and conformers are taken to be faster than the step. One calculator jumped between all these structures, which is the likely cause of any warning on its trajectory's energy.", "known_errors": ["Against 15 barriers of small molecules on Ru, Rh, Ir and NiAl, derived from measurements (three are those of functionals that match molecular beams, one of them RPBE), the mean absolute error was 0.41 eV (46% of the mean size) in rev-vdW-DF2, 0.50 (55%) in r²SCAN+rVV10, 0.35 (39%) in optB88-vdW and 0.16 (18%) in RPBE. On average rev-vdW-DF2 put the 7 from the gas 0.56 eV (77%) too low, the 5 splittings on the surface 0.29 eV (31%) too low and the 3 recombinations 0.28 eV (22%) too high. In rev-vdW-DF2, 29 differences between them of over 0.2 eV (0.87 on average) were 58% off, and 86% had the right sign. So rev-vdW-DF2 missed our pass mark (0.2 eV and 25%, with differences under 50% off and 85% right in sign). RPBE met it. Trends between faces are barely tested. No measured case had a halogen, a precursor or a large ligand, or was on Mo or a silicide.", "A random 162 steps were searched again on PET-MAD alone, about three times as hard and from another seed. In rev-vdW-DF2 its top was over 0.1 eV lower (about 14% of a typical barrier) in 24, and that much higher in 11. Only 10 of the lower ones were converged saddles that lead to the products, and those were at most 0.5 eV lower.", "As a test of the program alone, VASP made r²SCAN+rVV10 single points on the same structures for 1099 steps of smaller fragments without spin. Its barriers differed from our DFT code's by a mean 0.004 eV (0.6% of their mean size), and by at most 0.03."], "outcome": "The top is a saddle that was converged on DFT's forces, with a negative curvature along its mode. DFT relaxations from its two sides gave the structures before and after it. Those could stop at 0.05 eV/Å, so either may be a shelf and no true minimum.", "top_above_the_reactants_eV": {"rev-vdW-DF2": 0.46, "r²SCAN+rVV10": 0.47, "optB88-vdW": 0.53, "RPBE": 0.63, "range": "0.17 eV, 33% of their mean size (0.07 eV without RPBE)"}, "reaction_energy_eV": {"rev-vdW-DF2": 0.26, "r²SCAN+rVV10": 0.21, "optB88-vdW": 0.46, "RPBE": 0.36, "range": "0.25 eV, 78% of their mean size (0.25 eV without RPBE)", "signs": "agree"}, "rates": {"about": "By transition-state theory, at kT/h over the highest in free energy of the top and the two sides, with no tunnelling, diffusion or count of equivalent paths. Where two fragments meet, a constant is per site, and is to be multiplied by both coverages. The adsorbate's atoms vibrate harmonically on a rigid slab, with imaginary modes and those under 50 cm⁻¹ raised to that, which understates the entropy of what is loosely bound.", "°C": [200, 300, 400], "forward": {"rev-vdW-DF2_zero_point_change_to_the_top_eV": -0.02, "rev-vdW-DF2_prefactor_over_the_top_at_300_°C_per_s": "2.8e+12", "log10_rate_constant_per_s": {"rev-vdW-DF2": [7.8, 8.6, 9.2], "r²SCAN+rVV10": [7.7, 8.5, 9.1], "optB88-vdW": [7.0, 8.0, 8.7], "RPBE": [5.9, 7.1, 7.9], "range": [1.9, 1.5, 1.3], "range_without_RPBE": [0.8, 0.6, 0.5]}}, "backward": {"rev-vdW-DF2_zero_point_change_to_the_top_eV": 0.0, "rev-vdW-DF2_prefactor_over_the_top_at_300_°C_per_s": "1.6e+12", "log10_rate_constant_per_s": {"rev-vdW-DF2": [10.1, 10.5, 10.7], "r²SCAN+rVV10": [9.4, 9.9, 10.2], "optB88-vdW": [11.5, 11.6, 11.7], "RPBE": [9.3, 9.8, 10.1], "range": [2.2, 1.8, 1.6], "range_without_RPBE": [2.1, 1.7, 1.5]}}}, "in_rev-vdW-DF2": {"apart": {"SiClN(C(CH3)(NCH3))(CH3)*": "N to 1 Si; Si to 2 Ru and 1 Si", "Me-amd*": "N to 1 Ru (×2)", "SiCl*": "Si to 2 Ru and 2 Si"}, "along_the_path": {"before": {"eV_against_the_top_on_the_structures_mesh": -0.33, "parting_N11–Si16_Å": 1.89, "bonded": "N to 1 Ru; N to 1 Si; Si to 2 Ru and 1 Si"}, "top": {"eV_against_the_top_on_the_structures_mesh": 0.0, "parting_N11–Si16_Å": 2.7, "bonded": "N to 1 Ru; N to 1 Si; Si to 2 Ru and 2 Si"}, "after": {"eV_against_the_top_on_the_structures_mesh": -0.04, "parting_N11–Si16_Å": 3.14, "bonded": "N to 1 Ru; N to 1 Si; Si to 2 Ru and 2 Si"}}, "at_the_top": {"bonds_to_the_slab_Å": {"N5–Ru(s)": [2.18], "N11–Si(s)": [1.87], "Si16–Ru(s)": [2.29, 2.32], "Si16–Si(s)": [2.67, 2.73]}, "own_bonds_Å": {"C1–N5": 1.46, "N5–C6": 1.31, "C6–C7": 1.51, "C6–N11": 1.37, "N11–C12": 1.48, "Si16–Cl17": 2.1}, "bader_charge_e": -0.27, "bader_charges_e": {"C1": 0.32, "N5": -1.1, "C6": 1.0, "C7": 0.02, "N11": -1.37, "C12": 0.3, "Si16": 1.08, "Cl17": -0.74}, "work_function_eV": {"clean": 5.14, "with_it": 3.89}, "d_band_centre_of_the_bonded_atoms_when_clean_eV": -1.33, "largest_move_of_a_slab_atom_Å": 0.59, "wavenumbers_cm-1": "65i 56 59 66 101 118 136 152 164 184 204 232 245 268 285 332 392 446 535 545 569 626 805 949 1000 1018 1073 1089 1099 1114 1141 1305 1352 1371 1406 1410 1417 1425 1443 1445 1465 1531 2857 2935 2956 2962 3005 3015 3020 3036 3088", "structure_Å": "C1 0.00 0.00 2.81; H2 0.08 -0.16 3.89; H3 -0.84 0.69 2.62; H4 -0.26 -0.97 2.34; N5 1.21 0.54 2.19; C6 2.27 0.75 2.95; C7 2.25 0.49 4.44; H8 3.23 0.65 4.88; H9 1.53 1.14 4.95; H10 1.96 -0.55 4.63; N11 3.45 1.16 2.38; C12 4.27 2.11 3.15; H13 4.63 1.68 4.09; H14 3.71 3.04 3.36; H15 5.16 2.37 2.56; Si16 5.42 -0.57 1.72; Cl17 5.93 -0.90 3.73; Ru(s) 1.14 0.77 0.03; Si(s) 3.59 1.08 0.52; Si(s) 7.05 -1.66 -0.08; Ru(s) 6.05 0.81 -0.04; Ru(s) 4.42 -1.59 -0.07"}}, "run_times": ["a search for a fragment's poses with the learned potential PET-MAD (81 atoms): 548 s on 16 vCPUs (Intel Xeon).", "a search for a step's saddles with the learned potential PET-MAD (81 atoms): 923 s on 16 vCPUs (Intel Xeon).", "rev-vdW-DF2 search for a saddle and its ends in our DFT code, with the learned potential PET-MAD choosing the steps (81 atoms): 357 s on 16 vCPUs (Intel Xeon).", "rev-vdW-DF2 relaxation of a slab in our DFT code (64 atoms): 22 s on 16 vCPUs (AMD EPYC).", "rev-vdW-DF2 single point on a slab in our DFT code, with a search for lower electronic states, 3 runs (64 to 81 atoms): 13 to 725 s each on 16 vCPUs (AMD EPYC, Intel Xeon).", "r²SCAN+rVV10 single point on a slab in our DFT code, with a search for lower electronic states, 2 runs (64 to 81 atoms): 79 to 146 s each on 16 vCPUs (AMD EPYC).", "optB88-vdW single point on a slab in our DFT code, with a search for lower electronic states, 2 runs (64 to 81 atoms): 22 to 38 s each on 16 vCPUs (AMD EPYC).", "RPBE single point on a slab in our DFT code, with a search for lower electronic states, 2 runs (64 to 81 atoms): 19 to 39 s each on 16 vCPUs (AMD EPYC).", "searches for saddles and their ends with a learned potential, and not DFT (81 atoms): 13 s on one shared H100.", "rev-vdW-DF2 force constants of an adsorbate by finite differences in our DFT code, 3 runs (81 atoms): 346 to 575 s each on 16 vCPUs (AMD EPYC, Intel Xeon)."]}